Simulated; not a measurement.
{"formula": "Ca3PdSn3Ge2", "space_group": "P-62m", "property": "band gap", "method": {"name": "HSE06, without phonons or spin–orbit coupling", "program": "dft", "known_error": "In our tests HSE06 closed several narrow gaps, of up to 0.3 eV, and an optical one of 0.75 eV. A zero can also be false where the real crystal has a lower symmetry."}, "values": {"band_gap_eV": 0.0, "band_gap_with_spin_orbit_eV": null}, "structure": {"cell": {"a": 7.47, "c": 4.414}, "sites": [["Ca", "3f", 0.4097, 0, 0], ["Pd", "1a", 0, 0, 0], ["Sn", "3g", 0.7559, 0, 0.5], ["Ge", "2d", "1/3", "2/3", 0.5]], "relaxed_in": "r²SCAN", "starting_structure": "a calculated one from the Alexandria database"}, "ground_state": {"method": "r²SCAN", "program": "dft", "energy_above_hull_meV_per_atom": 24, "band_gap_eV": 0.0, "band_gap_with_spin_orbit_eV": 0.0, "magnetic_order": "none"}, "notes_on_the_results": {"notes": ["HSE06 with spin–orbit coupling wasn't run, since so plain a metal would have no gap with it either."]}, "run_times": {"this_property": ["HSE06 single point with band energies (9 atoms, 96 k-points, bands at 6 k-points): 50 s on 16 vCPUs (AMD EPYC)."]}}